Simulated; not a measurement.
{"formula": "Na3CmF8", "space_group": "I4/mmm", "property": "band gap", "method": {"name": "HSE06, without phonons or spin–orbit coupling", "program": "The DFT code, with its own PAW data", "known_error": "We have no test on such magnets, and in our tests on four magnetic dioxides of actinides HSE06 missed the measured gap by 0.3 eV on average."}, "notes": ["HSE06 with spin–orbit coupling isn't set up here for magnets.", "The remaining notes are on the crystal's structure and ground state.", "Nearly all the compounds of Cm from which the hull is built are copies of like elements' compounds, so a missing competing phase is likelier than usual.", "A partly filled 5f shell has several states in r²SCAN, and a calculation can end in one that is up to 0.1 eV per atom above the lowest, with another gap and another ranking of the magnetic orders.", "The ground state's moments on curium are the spins alone, without the orbital moments that spin–orbit coupling brings. The real moments on curium, and their order, may be quite different, or they may vanish.", "r²SCAN can choose the wrong magnetic order in a metal."], "caution": "The crystal's structure or ground state is in some doubt; see the notes after the results.", "values": {"band_gap_eV": 0.93, "gap_type": null, "least_direct_gap_eV": null, "band_gap_with_spin_orbit_eV": null}, "structure": {"cell": {"a": 5.358, "c": 10.841}, "sites": [["Na", "2a", 0, 0, 0], ["Na", "4d", 0, 0.5, 0.25], ["Cm", "2b", 0, 0, 0.5], ["F", "16m", 0.2355, 0.2355, 0.3818]], "relaxed_in": "r²SCAN", "starting_structure": "a calculated one, made by putting other elements into a structure from the Materials Project or the Crystallography Open Database, with its cell estimated from like compounds, by learned potentials and a fit to DFT's volumes"}, "ground_state": {"method": "r²SCAN", "program": "dft", "energy_above_hull_meV_per_atom": 0, "band_gap_eV": 0.0, "band_gap_with_spin_orbit_eV": 0.0, "magnetic_order": "ferromagnetic", "kind_of_order_is_decided_in_this_method": false}, "notes_on_the_results": {"notes": ["By itself the majority spin has a gap of 0.93 eV, and the minority spin one of 5.28.", "The band edges were sought over the whole zone, but the least direct gap wasn't.", "HSE06's state is the lowest that the DFT code found in a search among other orbitals, spin states and valences, in the ground state's cell and magnetic order.", "It lies 14 meV per atom below the state that HSE06 reaches without a search, which has no gap.", "Its electrons have less symmetry than the structure, which wasn't relaxed in that state.", "A distortion would probably widen the gap.", "The search can miss a lower state, and doesn't try orders of the charges or orbitals that need a larger cell.", "The gap is from a k-mesh of 125 points, and changes by under 1% on one of 343.", "The structure was relaxed as a metal's, since r²SCAN leaves it no gap.", "The remaining notes are on the crystal's structure and ground state.", "The magnetic order is undecided, since the lowest states are too close to rank with confidence.", "The ground state's Fermi level lies about 0.2 eV below a gap of about 0.6 eV, with 1 hole between them for every 12 atoms. r²SCAN puts the filled 5f levels of curium too high and the empty ones too low, which can close a gap, and then makes its magnetic order unreliable. Such salts are usually insulators, so the real crystal may well have a gap."]}, "run_times": {"this_property": ["HSE06 single point (12 atoms, 5×5×5 k-mesh, spin-polarised): 76 s on 16 vCPUs (Intel Xeon).", "HSE06 search for a lower state of the electrons (12 atoms, 5×5×5 k-mesh, spin-polarised): 21 min on 16 vCPUs (Intel Xeon).", "HSE06 single point with a search for the band edges (12 atoms, 5×5×5 k-mesh, spin-polarised): 33 s on 16 vCPUs (Intel Xeon).", "HSE06 single point with a search for the band edges, on a denser k-mesh (12 atoms, 7×7×7 k-mesh, spin-polarised): 83 s on 16 vCPUs (Intel Xeon).", "Together these used 6.4 vCPU-hours."]}}